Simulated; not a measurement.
{"formula": "HfZr2Ni2Pd2As4", "space_group": "Pm", "property": "electric field gradients and quadrupole couplings", "method": {"name": "r²SCAN", "program": "our DFT code", "known_error": "In our tests on 74 crystals, 83 quadrupole couplings of various elements lay typically 10% from the measured ones, and within 25% four times in five, though small ones can be far off."}, "notes": ["The gradients are for atoms at rest. Vzz is the tensor's principal value of largest size. A coupling is the size of eQVzz/h, for the isotope's tabulated quadrupole moment Q (Stone, IAEA, INDC(NDS)-0833, 2021). A site's number counts its element's sites in the structure's order.", "Spin–orbit coupling is left out, which can move the gradients at and beside Hf. In our tests it moved some heavy elements' by next to nothing, and Bi's in Bi₂Se₃ by over half."], "caution": "Some of these results are doubtful; see the notes after them.", "values": {"sites": {"Hf": {"Vzz_1e21_V_per_m2": -9.47, "asymmetry": 0.69, "isotope": "177Hf", "quadrupole_coupling_size_MHz": 772, "highest_NQR_line_MHz": 157}, "Zr1": {"Vzz_1e21_V_per_m2": -2.79, "asymmetry": 0.25, "isotope": "91Zr", "quadrupole_coupling_size_MHz": 11.9, "highest_NQR_line_MHz": 3.52}, "Zr2": {"Vzz_1e21_V_per_m2": 5.56, "asymmetry": 0.68, "isotope": "91Zr", "quadrupole_coupling_size_MHz": 23.7, "highest_NQR_line_MHz": 6.6}, "Ni1": {"Vzz_1e21_V_per_m2": -2.01, "asymmetry": 0.07, "isotope": "61Ni", "quadrupole_coupling_size_MHz": 7.88, "highest_NQR_line_MHz": 3.94}, "Ni2": {"Vzz_1e21_V_per_m2": 3.74, "asymmetry": 0.1, "isotope": "61Ni", "quadrupole_coupling_size_MHz": 14.7, "highest_NQR_line_MHz": 7.35}, "Pd1": {"Vzz_1e21_V_per_m2": null}, "Pd2": {"Vzz_1e21_V_per_m2": null}, "As1": {"Vzz_1e21_V_per_m2": -2.87, "asymmetry": 0.45, "Vzz_axis": "along b", "isotope": "75As", "quadrupole_coupling_size_MHz": 21.6, "highest_NQR_line_MHz": 11.2}, "As2": {"Vzz_1e21_V_per_m2": -13.8, "asymmetry": 0.81, "Vzz_axis": "towards a neighbouring Hf", "isotope": "75As", "quadrupole_coupling_size_MHz": 104, "highest_NQR_line_MHz": 57.1}, "As3": {"Vzz_1e21_V_per_m2": 11.6, "asymmetry": 0.1, "Vzz_axis": "towards a neighbouring Pd", "isotope": "75As", "quadrupole_coupling_size_MHz": 87.5, "highest_NQR_line_MHz": 43.8}, "As4": {"Vzz_1e21_V_per_m2": 7.18, "asymmetry": 0.25, "Vzz_axis": "at 13° to its shortest bond (to Ni)", "isotope": "75As", "quadrupole_coupling_size_MHz": 54.0, "highest_NQR_line_MHz": 27.3}}}, "structure": {"cell": {"a": 6.566, "b": 3.869, "c": 7.393, "beta": 91.06}, "sites": [["Hf", "1a", 0, 0, 0], ["Zr", "1a", 0.4877, 0, 0.8698], ["Zr", "1b", 0.5552, 0.5, 0.4827], ["Ni", "1a", 0.4011, 0, 0.232], ["Ni", "1b", 0.6443, 0.5, 0.121], ["Pd", "1a", 0.8811, 0, 0.6101], ["Pd", "1b", 0.178, 0.5, 0.7395], ["As", "1a", 0.271, 0, 0.5333], ["As", "1a", 0.775, 0, 0.2843], ["As", "1b", 0.2742, 0.5, 0.086], ["As", "1b", 0.7748, 0.5, 0.8178]], "relaxed_in": "r²SCAN", "starting_structure": "a calculated one from the Open Quantum Materials Database"}, "ground_state": {"method": "r²SCAN", "program": "our DFT code", "energy_above_hull_meV_per_atom": 17, "magnetic_order": "none"}, "notes_on_the_results": {"notes": ["In 10²¹ V/m², Vzz comes out as −3.1 (asymmetry 0.57) at Pd1 and +2.32 (asymmetry 0.21) at Pd2. That isn't given as a value, since it's what is left of large parts that cancel, on which our codes have disagreed.", "By Löwdin's projections, As2's p orbital along the axis of Vzz holds 1.36 electrons, and the two across it 1.25 each on average; As3's p orbital along the axis of Vzz holds 1.21 electrons, and the two across it 1.32 each on average; As4's p orbital along the axis of Vzz holds 1.27 electrons, and the two across it 1.31 each on average. These counts move charge from anions to cations, so they compare only between sites with like neighbours, and to about 0.03 electron. In our tests an imbalance of under 0.2 electron followed the gradient poorly.", "The gradient at Ni1 and Ni2 is less sure than the known error says. In our repeats of gradients over 0.3 × 10²¹ V/m² that passed our other checks, our DFT code's and VASP's sizes differed by over a quarter at 17 of 48 sites of Ni and 12 of 44 of Ir, against 4% of all others.", "At Hf, Zr1, Zr2, Ni1 and Ni2, a coarser mesh of k-points may change the gradient by up to a quarter, or by 0.04 × 10²¹ V/m² where it is small.", "Where the asymmetry is near 1, Vzz's sign and axis say little."]}, "run_times": {"this_property": ["Our DFT code, r²SCAN single point with electric field gradients, 2 runs (11 atoms): 37 s (480 k-points) and 75 s (1,008 k-points) on 16 vCPUs (Intel Xeon).", "Our DFT code, r²SCAN single point (11 atoms, 480 k-points): 58 s on 16 vCPUs (Intel Xeon).", "Together these used 45 vCPU-minutes."]}}